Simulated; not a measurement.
{"formula": "Nd2(HPO3)3·H2O", "space_group": "P2_1/c", "property": "elastic stiffness", "method": {"name": "r²SCAN, from the stresses under strains of about 1% with the atoms relaxed, at 0 K", "program": "our DFT code", "known_error": "In our tests of r²SCAN on semiconductors and insulators without moments, the bulk modulus was typically 6% from the measured one (167 crystals), and the shear modulus 4%, mostly too high (57)."}, "notes": ["The constants are the independent ones, in Voigt's notation, with x along a and y in the plane of a and b.", "The first three moduli are a polycrystal's, as Hill's means of Reuss's and Voigt's bounds, and they give the sound speeds and the Debye temperature. The hydrostatic bulk modulus is a single crystal's, in the limit of zero pressure. The minimum conductivity is Cahill's estimate of what vibrations alone would carry in the same solid fully disordered, at high temperature, and isn't the crystal's.", "An elastically stable crystal can still have unstable vibrations.", "With 4f held in the core, any softening from those electrons' order or their response to a strain is left out. In our tests on 19 such crystals of trivalent lanthanides, eight of them elements, the bulk modulus was typically 4% from the measured one.", "The remaining notes are on the crystal's structure and ground state.", "Nd is calculated as trivalent, with its 4f electrons held in the core, so their moment and levels are left out. Its PAW file is pslibrary's, regenerated with an added f projector that was set by agreement with VASP.", "The gap in r²SCAN is usually too narrow, but the 4f levels that are left out, above all Pr's and Tb's, can really lie inside a wide gap, and make the real one narrower still."], "structure": {"cell": {"a": 9.567, "b": 8.002, "c": 13.512, "beta": 113.47}, "sites": [["Nd", "4e", 0.0906, 0.212, 0.4623], ["Nd", "4e", 0.3162, 0.0799, 0.2675], ["H", "4e", 0.1461, 0.7441, 0.3335], ["H", "4e", 0.2787, 0.0726, 0.8307], ["H", "4e", 0.3055, 0.7291, 0.5207], ["H", "4e", 0.3614, 0.0319, 0.7517], ["H", "4e", 0.4981, 0.1079, 0.0208], ["P", "4e", 0.045, 0.6154, 0.3288], ["P", "4e", 0.2681, 0.6956, 0.1003], ["P", "4e", 0.4448, 0.2498, 0.0547], ["O", "4e", 0.0573, 0.17, 0.1142], ["O", "4e", 0.0614, 0.0876, 0.2903], ["O", "4e", 0.1395, 0.0381, 0.8805], ["O", "4e", 0.1438, 0.5634, 0.045], ["O", "4e", 0.1919, 0.6707, 0.6437], ["O", "4e", 0.3352, 0.1898, 0.1058], ["O", "4e", 0.3456, 0.118, 0.7979], ["O", "4e", 0.3424, 0.1543, 0.4528], ["O", "4e", 0.4129, 0.6184, 0.1815], ["O", "4e", 0.4171, 0.6584, 0.8696]], "relaxed_in": "r²SCAN", "starting_structure": "a measured one from the Crystallography Open Database"}, "values": {"bulk_modulus_GPa": 55.9, "shear_modulus_GPa": 28.8, "young_modulus_GPa": 73.7, "poisson_ratio": 0.28, "elastically_stable": true, "elastic_constants_GPa": {"C11": 97.1, "C12": 32.5, "C13": 39.1, "C22": 66.7, "C23": 45.0, "C33": 129, "C44": 32.3, "C55": 32.6, "C66": 25.7, "C15": 5.2, "C25": -6.0, "C35": -0.1, "C46": -0.5}, "density_g_per_cm3": 3.82, "hydrostatic_bulk_modulus_GPa": 53.3, "bulk_modulus_bounds_GPa": [53.3, 58.5], "shear_modulus_bounds_GPa": [27.6, 29.9], "universal_anisotropy_index": 0.51, "bulk_over_shear_modulus": 1.94, "young_moduli_along_x_y_z_GPa": [76.6, 45.3, 95.3], "linear_compressibilities_along_x_y_z_per_TPa": [5.73, 10.8, 2.25], "longitudinal_sound_speed_km_per_s": 4.96, "transverse_sound_speed_km_per_s": 2.74, "mean_sound_speed_km_per_s": 3.06, "debye_temperature_K": 399, "minimum_lattice_thermal_conductivity_W_per_m_K": 1.1}, "ground_state": {"method": "r²SCAN", "program": "our DFT code", "energy_above_hull_meV_per_atom": 27, "magnetic_order_without_4f_moments": "none"}, "run_times": {"this_property": ["Our DFT code, r²SCAN relaxation in a fixed cell for the elastic constants, 9 runs (80 atoms, 24 k-points): from 85 s (4 steps) to 5.7 min (7 steps) on 16 vCPUs (Intel Xeon), summing to 22 min."]}}